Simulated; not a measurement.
{"formula": "Mg2InWO6", "space_group": "P1", "property": "electric field gradients and quadrupole couplings", "method": {"name": "r²SCAN+U (U = 3 eV on W)", "program": "dft", "known_error": "In our tests on 74 crystals, none a known magnet or with a U, 83 quadrupole couplings lay typically 10% from the measured ones, but small ones can be far off, and in four salts with nearly degenerate d orbitals Fe's Mössbauer splittings were mostly 1.6 to 3 times too large."}, "notes": ["The gradients are for atoms at rest. Vzz is the tensor's principal value of largest size. A coupling is the size of eQVzz/h, for the isotope's tabulated quadrupole moment Q (Stone, IAEA, INDC(NDS)-0833, 2021). A site's number counts its element's sites in the structure's order.", "Spin–orbit coupling is left out, which can move the gradients at and beside In and W. In our tests it moved some heavy elements' by next to nothing, and Bi's in Bi₂Se₃ by over half.", "We haven't compared a gradient at W with measurement, so the known error doesn't cover it.", "The gradients are those of the magnetic state, whose order, uneven filling of the orbitals or slight distortion can give a site a gradient or an asymmetry that the structure's symmetry forbids. Where it makes a site's atoms differ, the largest is given. An NQR line leaves out the hyperfine field of that order, which would split it.", "The remaining notes are on the crystal's structure and ground state.", "The gap in r²SCAN+U may be too narrow, but a U on Mo or W can also open a gap in a crystal that is really a metal.", "The magnetic orders were compared without spin–orbit coupling, which is strong on W, and can change which is lowest.", "r²SCAN+U can choose the wrong magnetic order, or give one to a crystal that really has none.", "A U can give moments to a compound with one d electron that really has none, as it does the metal SrVO₃, and VO₂, whose ions really pair."], "caution": "The crystal's structure or ground state is in some doubt; see the notes after the results.", "structure": {"cell": {"a": 5.197, "b": 5.23, "c": 5.577, "alpha": 62.21, "beta": 62.53, "gamma": 60.97}, "sites": [["Mg", "1a", 0, 0, 0], ["Mg", "1a", 0.5013, 0.4847, 0.5068], ["In", "1a", 0.2922, 0.2778, 0.1439], ["W", "1a", 0.7945, 0.7934, 0.6183], ["O", "1a", 0.0532, 0.706, 0.8118], ["O", "1a", 0.1832, 0.5998, 0.3284], ["O", "1a", 0.4066, 0.0739, 0.8097], ["O", "1a", 0.6056, 0.8716, 0.3378], ["O", "1a", 0.6928, 0.4071, 0.8166], ["O", "1a", 0.8797, 0.1851, 0.3257]], "relaxed_in": "r²SCAN+U (U = 3 eV on W)", "starting_structure": "a calculated one from the Alexandria database"}, "values": {"sites": {"Mg1": {"Vzz_1e21_V_per_m2": -0.63, "asymmetry": 0.78, "isotope": "25Mg", "quadrupole_coupling_size_MHz": 3.04, "highest_NQR_line_MHz": 0.833}, "Mg2": {"Vzz_1e21_V_per_m2": 1.05, "asymmetry": 0.12, "isotope": "25Mg", "quadrupole_coupling_size_MHz": 5.04, "highest_NQR_line_MHz": 1.51}, "In": {"Vzz_1e21_V_per_m2": 7.65, "asymmetry": 0.32, "Vzz_axis": "at 79° to its shortest bond (to O)", "isotope": "115In", "quadrupole_coupling_size_MHz": 143, "highest_NQR_line_MHz": 23.6}, "W": {"Vzz_1e21_V_per_m2": 14.7, "asymmetry": 0.12}, "O1": {"Vzz_1e21_V_per_m2": -2.16, "asymmetry": 0.69, "isotope": "17O", "quadrupole_coupling_size_MHz": 1.33, "highest_NQR_line_MHz": 0.371}, "O2": {"Vzz_1e21_V_per_m2": 6.16, "asymmetry": 0.34, "isotope": "17O", "quadrupole_coupling_size_MHz": 3.81, "highest_NQR_line_MHz": 1.12}, "O3": {"Vzz_1e21_V_per_m2": 5.2, "asymmetry": 0.78, "isotope": "17O", "quadrupole_coupling_size_MHz": 3.22, "highest_NQR_line_MHz": 0.883}, "O4": {"Vzz_1e21_V_per_m2": 5.04, "asymmetry": 0.25, "isotope": "17O", "quadrupole_coupling_size_MHz": 3.12, "highest_NQR_line_MHz": 0.925}, "O5": {"Vzz_1e21_V_per_m2": 4.9, "asymmetry": 0.66, "isotope": "17O", "quadrupole_coupling_size_MHz": 3.03, "highest_NQR_line_MHz": 0.848}, "O6": {"Vzz_1e21_V_per_m2": 6.29, "asymmetry": 0.24, "isotope": "17O", "quadrupole_coupling_size_MHz": 3.89, "highest_NQR_line_MHz": 1.15}}}, "ground_state": {"method": "r²SCAN+U", "program": "dft", "energy_above_hull_meV_per_atom": 60, "magnetic_order": "ferromagnetic"}, "notes_on_the_results": {"notes": ["By Löwdin's projections, In's p orbital along the axis of Vzz holds 0.42 electrons, and the two across it 0.43 each on average. These counts move charge from anions to cations, so they compare only between sites with like neighbours, and to about 0.03 electron. In our tests an imbalance of under 0.2 electron followed the gradient poorly.", "The remaining notes are on the crystal's structure and ground state.", "The lowest calculated mixture of competing phases rests on the fitted energy of W, with which that metal's compounds are usually off by 0.1 eV for each of its atoms, and seldom by over 0.3. Alloys and other metal-rich compounds of W are left out in r²SCAN+U, and one of them might lower the mixture.", "The electrons with a U may settle in several states, and this is the lowest that a search found in this cell."]}, "run_times": {"this_property": ["r²SCAN+U single point with electric field gradients (10 atoms, 384 k-points, spin-polarised): 35 s on 16 vCPUs (AMD EPYC).", "r²SCAN+U single point (10 atoms, 384 k-points, spin-polarised): 40 s on 16 vCPUs (AMD EPYC).", "Together these used 20 vCPU-minutes."]}}